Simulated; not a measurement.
{"title": "Selective deposition: binding and first reactions of RuCpEt(CO)₂ [dicarbonyl(cyclopentadienyl)(ethyl)ruthenium] on bare Co(0001)", "notation": "A star marks what is bound to the surface. Cp is cyclopentadienyl, Et is ethyl and CO is carbonyl.", "series": [{"series": "Selective deposition: RuCpEt(CO)₂ [dicarbonyl(cyclopentadienyl)(ethyl)ruthenium] on each surface", "what_changes": "the surface"}, {"series": "Selective deposition: each precursor on bare Co(0001)", "what_changes": "the precursor"}], "method": {"slab": "The slab was cut from the bulk crystal, with 4 atomic layers. The lowest 2 are held at the bulk's places. For this record DFT relaxed all but the 32 held atoms of the slab's 64 (Co₆₄), in a periodic cell of 9.85 by 9.85 Å at 120° (0.84 nm²) that is 27.5 Å high.", "dft": "Plane-wave PAW DFT in our DFT code, with a cutoff of 540 eV (around which the plane waves fade out), a 3×3 mesh of k-points shifted from Γ by 0.5 and 0.5 of a step, Gaussian smearing of 0.2 eV and a dipole correction. Each gas is one molecule in a box, at the same cutoff. Structures were converged on r²SCAN+rVV10's own forces, to 0.03 eV/Å unless a doubt says otherwise, by our optimiser, in which a learned potential only chooses the next point. Each energy is then a single point with a search for lower electronic states, magnetic ones included. That search keeps the slab's magnetic order.", "search_for_poses": "Poses of the whole molecule were proposed by the learned potential PET-MAD-S 1.6.0, the learned potential PET-OMat-S 1.0.0 and another learned potential, from 320 starts and by brief heating. DFT relaxed 7 of the lowest. The bound state is the lowest that stayed whole, of those and of the reactions' own starts, and a lower one may exist.", "search_for_reactions": "The sorts of reaction were chosen by rule, from the molecule's groups and the face's sites. Each was searched with the potential PET-MAD (PET-MAD-S 1.6, learned from r²SCAN without spin), with D3(BJ) added, from many docked starts at a few sites of each kind and from the lowest poses, by climbing from half-made bonds and by driving them. DFT followed the likeliest paths of the likeliest sorts, going by their tops and by how firmly their products are held. A product is its own path's, and a lower one may lie at another site. A saddle has a negative curvature in DFT, and was followed down on both sides. No barrier was searched for between the gas, the bound state and a path's own start. A lower path, or another reaction altogether, may exist.", "warnings": "The optimiser's points go through the program's interface for dynamics, which can warn of a trajectory's energy whenever the search jumps to an unrelated structure. A real change of electronic state at a given structure shows against its single point, and is then listed as a doubt.", "states": "All of these are r²SCAN+rVV10's, unless a key names another method. An atom's number is its place in the cell, and a bonded neighbour is any atom within about 1.3 times the sum of the covalent radii, which at a saddle can be a mere contact. Energies count from the surface before the step, with any arriving gas far away. An imaginary wavenumber is from DFT's curvature along a direction that the optimiser's model gave, so its size is a lower limit. Atoms' moments are Hirshfeld's. Where a molecule has no bound empty level, its LUMO is a state of its box. A d band's centre is taken from 10 eV below the Fermi level to 5 eV above. The dipole is the whole cell's, and is positive where its positive end is on top. Lists of vibrations hold the other atoms still, and so can give a smaller imaginary one. Positions are those of the molecule and the atoms that hold it, with the vacuum along +z."}, "known_errors": ["This method's transition states missed our check against measurements: r²SCAN+rVV10 put 18 of 19, mostly of small molecules on silicon and metals, lower against the gas than experiments do, and was off by 0.38 eV on average (76% of their mean size, or 3.7 decades in a rate at 250 °C), and rev-vdW-DF2 by 0.30 eV (59%). A second check judged r²SCAN+rVV10's mean errors by pass marks that we fixed beforehand. Its measurements are mostly of small molecules, and its desorptions mostly of weakly bound ones, near 200 K. The 55 free-energy barriers to desorption from metals were 22% off, mostly too high, which passes, but is no better than guessing one value for all (rev-vdW-DF2 was 30% off, mostly too low, and misses). Without Au and Ag r²SCAN+rVV10's error is 32%, which would miss. The 31 on bare oxides and graphite were 18% off, which passes (rev-vdW-DF2 was 29% off, and misses). The 20 prefactors of desorption were 1.5 decades off, mostly too high, which only just passes, but is no better than guessing one value for all. The 16 free-energy barriers to a first reaction on metals were 26% off, mostly too low, which misses (rev-vdW-DF2 was 26% off, mostly too low, and misses). The 14 free-energy barriers to a layer's decomposition on metals were 51% off, mostly too high, which misses, and is no better than guessing one value for all (rev-vdW-DF2 was 50% off, and misses). The worst was four times too high, in a perfect layer that left its fragments no free site, and 3 more layers gave no value. The 10 chances that a precursor reacts at a collision were 4.2 decades off, too high in 8, which misses, and is no better than guessing one value for all (rev-vdW-DF2 was 4.0 decades off, too high in 8, and misses). About half of those references are our estimates from the dose that saturates a face, whereas the calculation is for its best site. The 12 chances that H₂ or CH₄ reacts at a collision with a metal were 1.6 decades off, too high in 12, which passes (rev-vdW-DF2 was 1.0 decades off, too high in 10, and passes). The 43 full layers' densities were 27% off, which misses. On metals the outcome was right for 42 of 43 molecules that react on heating, and 18 of 27 that leave whole, which misses. Another 5 of its slowest cases hadn't ended. No rate was checked for a precursor of Mo, Ru or Hf, on a native oxide, or for any precursor on a layer.", "In r²SCAN+rVV10, 39 bound states moved by 0.02 eV on average (1% of the binding), and by 0.2 eV at most. The tops of 34 fastest reactions moved by 0.11 eV (11% of the barrier): four were lower by 0.1 to 0.5 eV, and three were higher, the worst by 0.8 and 1.2 eV. Once a slower reaction's top fell by 0.5 eV, which made it the fastest. Both searches share their potentials and their rules for sites, so they can miss the same path.", "Four cases with cobalt's spin, three of them on its oxide, were repeated in VASP as r²SCAN+rVV10 single points. Of their 14 energies, 12 agree within 0.03 eV (by 1% of their mean size, on average). The other two are 0.4 and 1.1 eV higher in VASP (32% and 24%), which kept another spin in the first, and probably another electronic state in the second. Two repeats on the metal didn't finish.", "Outside the rates, energies are electronic ones, extrapolated to no smearing, with no zero-point, thermal or entropy terms and no spin–orbit coupling. They hold for this slab and coverage, and the slab's size wasn't varied for this case.", "The face is one ideal slab, without steps, defects or impurities other than any that its description names, and it carries one such molecule in each cell.", "These are calculated steps on ideal slabs, and no forecast of whether or where a film grows, even where the methods agree. A rule that we built on such steps called 22 of 50 published cases of selective deposition rightly (44%), where always saying “no selectivity” gets 25."], "binding": {"value": {"quantity": "adsorption energy, which is negative where it binds. With its sign turned it's the barrier to desorption, if none lies in the way of adsorption", "eV": {"r²SCAN+rVV10": -2.29, "optB88-vdW": -1.93, "rev-vdW-DF2": -2.0, "RPBE": 0.43}}, "relaxed_poses_above_the_lowest_in_r²SCAN+rVV10_eV": "0.00, 0.01, 0.05, 0.06, 0.29, 1.33, 1.35. These are the relaxations' own energies, before any search for a lower magnetic state.", "held_by": "5 bonds between its C and the face's Co, 3 bonds between its Ru and the face's Co and 2 bonds between its O and the face's Co", "shortest_distances_Å": {"its C to the face's Co": 1.84, "its Ru to the face's Co": 2.67, "its O to the face's Co": 2.1}, "its_most_stretched_bond": "C–O, by 9%", "states": {"the surface alone": {"bonded_neighbours_Å": {"Co52": "9 Co at 2.39 to 2.46", "Co64": "9 Co at 2.39 to 2.46"}, "bader_charges_e": {"Co52": -0.02, "Co64": -0.02}, "moments_muB": {"cell": 114.57, "Co52": 1.8, "Co64": 1.8}, "work_function_eV": 5.11, "d_band_centres_from_the_fermi_level_eV": {"Co52": -1.72, "Co64": -1.72}, "cell's_moment_by_method_muB": {"r²SCAN+rVV10": 114.6, "rev-vdW-DF2": 106.6, "optB88-vdW": 106.2, "RPBE": 107.5}, "dipole_e_Å": 0.02}, "the free molecule": {"bonded_neighbours_Å": {"Ru65": "8 C at 1.85 to 2.30", "C83": "O84 1.15, Ru65 1.85", "C85": "O86 1.15, Ru65 1.85"}, "bader_charges_e": {"Ru65": 0.85, "C83": 0.98, "C85": 0.98}, "homo_lumo_gap_eV": {"r²SCAN+rVV10": 4.11}}, "the bound molecule": {"bonded_neighbours_Å": {"Co52": "C85 1.84, 9 Co at 2.39 to 2.58, Ru65 2.67", "Co64": "C83 1.96, 9 Co at 2.47 to 2.53, Ru65 2.78", "Ru65": "8 C at 1.97 to 2.34, Co52 2.67, Co64 2.78, Co49 2.80", "C83": "O84 1.23, Co64 1.96, Co61 2.10, Co49 2.30, Ru65 1.98", "C85": "O86 1.25, Co52 1.84, Co63 2.15, Ru65 1.97"}, "bader_charges_e": {"Co52": 0.03, "Co64": 0.17, "Ru65": 0.71, "C83": 0.44, "C85": 0.41, "sum over the atoms from the gas": -1.07}, "moments_muB": {"cell": 114.09, "Co52": 1.27, "Co64": 1.53, "Ru65": 0.05, "C83": -0.08, "C85": -0.09}, "work_function_eV": 3.82, "dipole_e_Å": 0.62}}, "vibrations": {"method": "r²SCAN+rVV10, harmonic, with imaginary wavenumbers written as negative", "moving_atoms": "C9H10O2Ru", "zero_point_energy_less_the_reactants_eV": -0.05, "wavenumbers_per_cm": [3246, 3235, 3220, 3202, 3122, 3102, 3073, 3056, 3002, 2993, 1511, 1492, 1480, 1463, 1446, 1441, 1431, 1392, 1376, 1367, 1274, 1261, 1195, 1131, 1076, 1065, 1038, 1024, 1013, 981, 963, 933, 920, 862, 843, 841, 831, 822, 709, 660, 598, 591, 499, 456, 439, 409, 372, 364, 341, 313, 294, 288, 282, 269, 253, 218, 163, 153, 141, 132, 110, 81, 77, 56, 52, 35]}, "positions_Å": "Co49 -3.69 9.28 12.07; Co51 -1.21 4.94 12.08; Co52 -2.41 7.16 12.03; Co61 -6.19 9.28 12.03; Co63 -3.72 4.93 12.03; Co64 -4.92 7.12 12.18; Ru65 -3.42 7.79 14.42; C66 -3.57 9.08 16.25; C67 -2.87 9.86 15.30; C68 -1.64 9.21 15.00; C69 -1.57 8.02 15.78; C70 -2.76 7.94 16.55; H71 -4.53 9.31 16.68; H72 -3.21 10.79 14.85; H73 -0.87 9.58 14.33; H74 -0.77 7.30 15.76; H75 -3.00 7.16 17.26; C76 -5.77 6.72 16.30; C77 -4.71 6.24 15.33; H78 -6.38 5.87 16.60; H79 -6.44 7.46 15.85; H80 -5.35 7.16 17.21; H81 -5.18 5.70 14.50; H82 -4.00 5.56 15.80; C83 -5.13 8.41 13.63; O84 -6.05 9.08 14.12; C85 -2.78 6.16 13.53; O86 -2.45 5.00 13.86"}, "reactions": [{"sort": "scission of one of its C–H bonds", "equation": "RuCpEt(CO)₂ → C₉H₉O₂Ru* + H*, by C–H scission", "reacting_bonds": {"where_the_path's_search_began": "at a C bonded to one C, two H and one Ru, over one Co atom", "bonds_to_break": ["C77–H81"], "pairs_that_the_search_drew_together": ["H81–Co53", "C77–Co53"]}, "outcome": "One saddle was found on the path.", "values": [{"quantity": "barrier, from the bound molecule to the highest saddle", "eV": {"r²SCAN+rVV10": 0.35, "optB88-vdW": 0.34, "rev-vdW-DF2": 0.27, "RPBE": 0.42}, "agreement": "The slab's 3 methods with dispersion span 0.08 eV, or 23% of r²SCAN+rVV10's value."}, {"quantity": "energy of the highest saddle, from the reactants apart", "eV": {"r²SCAN+rVV10": -1.94, "optB88-vdW": -1.59, "rev-vdW-DF2": -1.73, "RPBE": 0.85}}, {"quantity": "reaction energy with all the products on the surface, from the reactants apart", "eV": {"r²SCAN+rVV10": -2.07, "optB88-vdW": -1.83, "rev-vdW-DF2": -1.94, "RPBE": 0.65}}], "notes": ["In the potential, 2 of the 27 paths that were found reached the product with no saddle."], "states": [{"state": "the path's start", "is": "a minimum", "energy_eV": -2.23, "lengths_Å": {"C77–H81": 1.15, "H81–Co53": 1.8, "C77–Co53": 2.43}, "bonded_neighbours_Å": {"Co53": "H81 1.80, C85 2.31, 9 Co at 2.49 to 2.68, Ru65 2.77", "C77": "H82 1.09, H81 1.15, C76 1.52, Ru65 2.18", "H81": "C77 1.15, Co53 1.80"}, "bader_charges_e": {"Co53": 0.24, "C77": -0.19, "H81": -0.08, "sum over the atoms from the gas": -1.05}, "moments_muB": {"cell": 114.34, "Co53": 1.79, "C77": 0.03, "H81": 0.0}, "work_function_eV": 3.7, "dipole_e_Å": 0.68, "other_bonds_since_the_reactants": "Co49–Ru65, Co49–C83, Co53–Ru65, Co53–C85, Co54–Ru65, Co54–C85, Co58–C85, Co58–O86 and 2 more formed"}, {"state": "the saddle", "is": "a saddle", "energy_eV": -1.94, "lengths_Å": {"C77–H81": 1.58, "H81–Co53": 1.59, "C77–Co53": 2.03}, "imaginary_wavenumber_per_cm": 761, "bonded_neighbours_Å": {"Co53": "H81 1.59, C77 2.03, 9 Co at 2.48 to 2.74, Ru65 2.66", "C77": "H82 1.09, C76 1.51, Co53 2.03, Ru65 2.14", "H81": "Co53 1.59"}, "bader_charges_e": {"Co53": 0.26, "C77": -0.3, "H81": -0.16, "sum over the atoms from the gas": -1.19}, "moments_muB": {"cell": 114.11, "Co53": 1.48, "C77": -0.01, "H81": -0.01}, "work_function_eV": 3.64, "dipole_e_Å": 0.7, "other_bonds_since_the_reactants": "Co49–Ru65, Co49–C83, Co53–Ru65, Co54–Ru65, Co54–C85, Co58–C85 and Co64–C83 formed"}, {"state": "the path's end", "is": "a minimum", "energy_eV": -2.07, "lengths_Å": {"C77–H81": 2.15, "H81–Co53": 1.65, "C77–Co53": 1.97}, "bonded_neighbours_Å": {"Co53": "H81 1.65, C77 1.97, C85 2.22, Co52 2.49, Co56 2.52, Co54 2.55, Co49 2.56, Co57 2.57, Co58 2.58, Ru65 2.65", "C77": "H82 1.09, C76 1.50, Co53 1.97, Ru65 2.09", "H81": "Co53 1.65, Co57 1.71, Co56 1.76"}, "bader_charges_e": {"Co53": 0.32, "C77": -0.28, "H81": -0.3, "sum over the atoms from the gas": -1.32}, "moments_muB": {"cell": 113.83, "Co53": 1.29, "C77": -0.08, "H81": -0.01}, "work_function_eV": 3.69, "dipole_e_Å": 0.68, "other_bonds_since_the_reactants": "Co49–Ru65, Co49–C83, Co53–Ru65, Co53–C85, Co54–Ru65, Co54–C85, Co56–H81, Co57–H81 and 2 more formed, and Co41–Co53 parted"}], "vibrations_at_its_top": {"method": "r²SCAN+rVV10, harmonic, with imaginary wavenumbers written as negative", "moving_atoms": "C9H10CoO2Ru", "zero_point_energy_less_the_reactants_eV": -0.22, "wavenumbers_per_cm": [3242, 3232, 3222, 3215, 3196, 3081, 3033, 3028, 2974, 1602, 1584, 1565, 1464, 1458, 1450, 1436, 1385, 1374, 1367, 1293, 1277, 1128, 1088, 1072, 1068, 1055, 1024, 1012, 1006, 981, 939, 929, 866, 840, 839, 834, 825, 631, 597, 595, 567, 540, 496, 428, 404, 388, 366, 353, 329, 323, 317, 291, 254, 244, 229, 215, 206, 169, 165, 149, 148, 135, 107, 85, 66, 55, 46, 39, -760]}, "positions_Å": {"the saddle": "Co49 1.20 0.73 12.04; Co53 3.70 0.68 12.45; Co54 2.44 2.87 12.08; Co58 4.97 2.86 12.01; Co64 -0.02 -1.45 12.06; Ru65 2.05 1.53 14.36; C66 1.30 1.00 16.36; C67 0.22 1.61 15.65; C68 0.56 2.95 15.37; C69 1.87 3.18 15.91; C70 2.31 1.99 16.53; H71 1.32 -0.02 16.72; H72 -0.70 1.12 15.34; H73 -0.04 3.67 14.83; H74 2.43 4.10 15.82; H75 3.26 1.85 17.02; C76 3.83 -0.95 15.14; C77 3.86 0.39 14.45; H78 4.81 -1.45 15.08; H79 3.08 -1.64 14.74; H80 3.61 -0.82 16.21; H81 4.89 0.05 13.31; H82 4.61 1.04 14.92; C83 1.14 -0.16 13.62; O84 0.65 -1.13 14.16; C85 3.51 2.86 13.54; O86 4.43 3.34 14.17", "the path's end": "Co49 1.18 0.71 12.04; Co53 3.68 0.68 12.61; Co54 2.44 2.85 12.07; Co56 4.94 -1.41 11.99; Co57 6.18 0.70 11.99; Co58 4.96 2.84 12.02; Co64 -0.02 -1.45 12.05; Ru65 1.90 1.57 14.36; C66 1.15 1.22 16.40; C67 0.08 1.82 15.66; C68 0.46 3.13 15.29; C69 1.78 3.35 15.78; C70 2.20 2.19 16.48; H71 1.15 0.23 16.82; H72 -0.85 1.33 15.40; H73 -0.13 3.83 14.71; H74 2.37 4.24 15.62; H75 3.16 2.06 16.97; C76 3.42 -1.11 15.08; C77 3.54 0.28 14.54; H78 4.38 -1.63 15.00; H79 2.66 -1.73 14.59; H80 3.17 -1.07 16.15; H81 5.08 -0.04 13.08; H82 4.35 0.81 15.03; C83 0.87 -0.06 13.66; O84 0.30 -0.97 14.22; C85 3.55 2.69 13.53; O86 4.44 3.17 14.21"}}, {"sort": "scission of its Ru–CO bond", "equation": "RuCpEt(CO)₂ → Ru(C₅H₅)Et(CO)* + CO*", "reacting_bonds": {"where_the_path's_search_began": "over one Co atom", "bonds_to_break": ["Ru65–C85"], "pairs_that_the_search_drew_together": ["Ru65–Co52", "C85–Co52"]}, "outcome": "One saddle was found on the path. The product has a lower form, which a learned potential found and DFT relaxed, and the way to it wasn't calculated. The reaction energy is that form's.", "values": [{"quantity": "barrier, from the bound molecule to the highest saddle", "eV": {"r²SCAN+rVV10": 0.14, "optB88-vdW": 0.15, "rev-vdW-DF2": 0.15, "RPBE": 0.21}, "agreement": "The slab's 3 methods with dispersion span 0.01 eV, or 7% of r²SCAN+rVV10's value."}, {"quantity": "energy of the highest saddle, from the reactants apart", "eV": {"r²SCAN+rVV10": -2.15, "optB88-vdW": -1.77, "rev-vdW-DF2": -1.84, "RPBE": 0.64}}, {"quantity": "reaction energy with all the products on the surface, from the reactants apart", "eV": {"r²SCAN+rVV10": -2.75, "optB88-vdW": -2.48, "rev-vdW-DF2": -2.48, "RPBE": -0.2}}], "notes": ["Where two minima follow each other on the path, the saddle between them wasn't located. They can differ in conformation or in bonding."], "states": [{"state": "the saddle", "is": "a saddle", "energy_eV": -2.15, "lengths_Å": {"Ru65–C85": 2.46, "Ru65–Co52": 2.65, "C85–Co52": 1.76}, "imaginary_wavenumber_per_cm": 72, "bonded_neighbours_Å": {"Co52": "C85 1.76, 9 Co at 2.44 to 2.53, Ru65 2.65", "Ru65": "8 C at 1.95 to 2.46, Co49 2.55, Co52 2.65, Co64 2.83", "C85": "O86 1.18, Co52 1.76, Co51 2.34, Ru65 2.46"}, "bader_charges_e": {"Co52": 0.03, "Ru65": 0.65, "C85": 0.64, "sum over the atoms from the gas": -1.04}, "moments_muB": {"cell": 114.45, "Co52": 1.12, "Ru65": 0.09, "C85": -0.06}, "work_function_eV": 3.79, "dipole_e_Å": 0.63, "other_bonds_since_the_reactants": "Co49–Ru65, Co49–C83, Co50–O84, Co51–C85, Co61–C83, Co64–Ru65, Co64–C77 and Co64–H81 formed"}, {"state": "the settled product", "bonded_neighbours_Å": {"Co52": "9 Co at 2.38 to 2.50, Ru65 2.54", "Ru65": "C83 1.94, C77 2.15, C70 2.25, C69 2.26, C66 2.27, C67 2.30, C68 2.32, Co64 2.53, Co52 2.54, Co63 2.65", "C85": "O86 1.16, Co55 1.73"}, "bader_charges_e": {"Co52": -0.01, "Ru65": 0.53, "C85": 0.86}, "moments_muB": {"cell": 114.72, "Co52": 1.83, "Ru65": 0.25, "C85": -0.07}, "work_function_eV": 3.94, "dipole_e_Å": 0.57}]}, {"sort": "scission of its Ru–Et bond", "equation": "RuCpEt(CO)₂ → Ru(C₅H₅)(CO)₂* + Et*", "reacting_bonds": {"where_the_path's_search_began": "with the molecule's Ru brought to a Co atom bonded to nine Co, and its C to a Co atom bonded to nine Co", "bonds_to_break": ["Ru65–C77"], "pairs_that_the_search_drew_together": ["Ru65–Co52", "C77–Co53"]}, "outcome": "One saddle was found on the path. The product has a lower form, which a learned potential found and DFT relaxed, and the way to it wasn't calculated. The reaction energy is that form's.", "values": [{"quantity": "barrier, from the bound molecule to the highest saddle", "eV": {"r²SCAN+rVV10": 0.78, "optB88-vdW": 0.59, "rev-vdW-DF2": 0.58, "RPBE": 0.68}, "agreement": "The slab's 3 methods with dispersion span 0.20 eV, or 26% of r²SCAN+rVV10's value."}, {"quantity": "energy of the highest saddle, from the reactants apart", "eV": {"r²SCAN+rVV10": -1.51, "optB88-vdW": -1.34, "rev-vdW-DF2": -1.42, "RPBE": 1.11}}, {"quantity": "reaction energy with all the products on the surface, from the reactants apart", "eV": {"r²SCAN+rVV10": -3.02, "optB88-vdW": -2.67, "rev-vdW-DF2": -2.71, "RPBE": -0.31}}], "states": [{"state": "the saddle", "is": "a saddle", "energy_eV": -1.51, "lengths_Å": {"Ru65–C77": 2.6, "Ru65–Co52": 2.67, "C77–Co53": 2.12}, "imaginary_wavenumber_per_cm": 361, "bonded_neighbours_Å": {"Co52": "C83 1.97, 9 Co at 2.40 to 2.52, Ru65 2.67", "Co53": "C83 1.98, C77 2.12, 9 Co at 2.50 to 2.77, Ru65 2.70", "Ru65": "C83 2.05, C85 2.09, C68 2.20, C67 2.21, C69 2.23, C66 2.24, C70 2.25, Co49 2.58, Co52 2.67, Co53 2.70", "C77": "H82 1.09, H81 1.13, C76 1.52, Co53 2.12"}, "bader_charges_e": {"Co52": 0.07, "Co53": 0.27, "Ru65": 0.65, "C77": -0.28, "sum over the atoms from the gas": -1.14}, "moments_muB": {"cell": 114.04, "Co52": 1.56, "Co53": 1.44, "Ru65": 0.01, "C77": -0.01}, "work_function_eV": 3.64, "dipole_e_Å": 0.71, "other_bonds_since_the_reactants": "Co49–Ru65, Co49–C85, Co50–C85, Co52–C83, Co53–C83, Co56–C83 and Co56–O84 formed"}, {"state": "the settled product", "bonded_neighbours_Å": {"Co52": "C83 1.89, 9 Co at 2.44 to 2.54, Ru65 2.65", "Co53": "C77 2.26, 9 Co at 2.39 to 2.50", "Ru65": "C85 1.99, C83 2.02, C67 2.24, C68 2.24, C66 2.24, C70 2.27, C69 2.29, Co64 2.52, Co49 2.57, Co52 2.65", "C77": "H81 1.11, H82 1.12, C76 1.54, Co57 2.16, Co58 2.19, Co53 2.26"}, "bader_charges_e": {"Co52": 0.04, "Co53": 0.19, "Ru65": 0.53, "C77": -0.39}, "moments_muB": {"cell": 114.24, "Co52": 1.35, "Co53": 1.86, "Ru65": 0.02, "C77": 0.03}, "work_function_eV": 3.92, "dipole_e_Å": 0.57}]}], "rates": {"about": "Rates are by transition-state theory, from each named method's energies on r²SCAN+rVV10's structures, with a value for each temperature. The spread is the range of the methods' logarithms. rev-vdW-DF2 and optB88-vdW are close kin, so their agreement shows little. Gases are ideal, with their translation, rigid rotation, symmetry number and spin. Calculated vibrations are r²SCAN+rVV10's harmonic ones, of the whole molecule and of the surface's light atoms that it engages. A small imaginary one counts as real, and any under 50 cm⁻¹ is raised to that. Estimated vibrations come from a rule of ours, which turns a gas's rigid motions into soft vibrations and is fitted to calculated ones, so their prefactors are only typical ones. On 919 calculated states, most of them outside that fit, it misses the free energy's thermal part by 12% on average (about 13-fold in a rate at 280 °C), and by far more with bulky ligands, so it's shifted to match a like calculated state where there is one. Every site is taken to cover 0.2 nm², to match the calculated one, to ignore its neighbours and to trap each molecule that strikes it while it's empty. Desorption follows from that by detailed balance. “At once” marks a constant over kT/h, about 10¹³ s⁻¹, where this theory fails and no spread is given. A reaction's rate is how fast an unreacted site is converted for good, if that were its only reaction. A product can fall back until its by-product leaves, or until a further step uses it up, which is assumed to take a second. Only the time that a site spends unreacted is counted, so a rate can exceed that step's. An H atom that splits off an arriving molecule on a metal is assumed not to return. The rate includes the wait for a molecule, so it can't exceed the collisions, and methods that all reach that limit may still differ on the barrier. Tunnelling, other conformers and a weakly bound molecule's free gliding are left out, so the spread isn't the whole error. These are single steps on an ideal face, and not rates of growth.", "celsius": [150, 250, 350, 450], "gas_pressure_Pa": 10, "log10_collisions_with_a_site_per_second": [4.2, 4.2, 4.1, 4.1], "the_whole_molecule": {"vibrations": "calculated", "entropy_of_adsorption_J_per_mol_K_at_250_C_and_1_bar": -221, "desorption": {"log10_prefactor_per_second_at_250_C": 19.5, "arrhenius_activation_energy_eV_at_250_C": {"r²SCAN+rVV10": 2.27, "rev-vdW-DF2": 1.97, "optB88-vdW": 1.9}, "log10_rate_constant_per_second": {"r²SCAN+rVV10": [-7.5, -2.3, 1.1, 3.6], "rev-vdW-DF2": [-4.0, 0.5, 3.6, 5.7], "optB88-vdW": [-3.2, 1.2, 4.1, 6.2], "spread": [4.3, 3.5, 3.0, 2.6]}}, "log10_share_of_sites_taken_if_it_did_not_react": {"r²SCAN+rVV10": [0.0, 0.0, 0.0, -0.1], "rev-vdW-DF2": [0.0, 0.0, -0.1, -1.6], "optB88-vdW": [0.0, 0.0, -0.3, -2.1], "spread": [0.0, 0.0, 0.3, 2.0]}}, "reactions": [{"equation": "RuCpEt(CO)₂ → C₉H₉O₂Ru* + H*, by C–H scission", "note": "By r²SCAN+rVV10 at 150 °C its H could return within a second, so its rate holds only if that H is carried off.", "vibrations": "calculated and estimated", "over_its_transition_state_from_the_bound_molecule": {"log10_prefactor_per_second_at_250_C": 13.5, "arrhenius_activation_energy_eV_at_250_C": {"r²SCAN+rVV10": 0.22, "rev-vdW-DF2": 0.14, "optB88-vdW": 0.21}, "log10_rate_constant_per_second": {"r²SCAN+rVV10": [10.8, 11.3, 11.7, 11.9], "rev-vdW-DF2": [11.8, 12.1, 12.4, 12.5], "optB88-vdW": [11.0, 11.5, 11.8, 12.0], "spread": [1.0, 0.8, 0.7, 0.6]}}, "log10_reverse_rate_constant_per_second": {"r²SCAN+rVV10": [11.3, 11.5, 11.6, 11.7], "rev-vdW-DF2": [10.3, 10.7, 10.9, 11.1], "optB88-vdW": [9.9, 10.4, 10.7, 10.9], "spread": [1.4, 1.1, 0.9, 0.8]}, "log10_chance_that_a_colliding_molecule_reacts_before_it_leaves": {"r²SCAN+rVV10": [0.0, 0.0, 0.0, 0.0], "rev-vdW-DF2": [0.0, 0.0, 0.0, 0.0], "optB88-vdW": [0.0, 0.0, 0.0, 0.0], "spread": [0.0, 0.0, 0.0, 0.0]}, "log10_rate_per_site_per_second_if_it_were_the_only_reaction": {"r²SCAN+rVV10": [4.2, 4.2, 4.1, 4.1], "rev-vdW-DF2": [4.2, 4.2, 4.1, 4.1], "optB88-vdW": [4.2, 4.2, 4.1, 4.1], "spread": [0.0, 0.0, 0.0, 0.0]}}, {"equation": "RuCpEt(CO)₂ → Ru(C₅H₅)Et(CO)* + CO*", "vibrations": "calculated", "over_its_transition_state_from_the_bound_molecule": {"log10_prefactor_per_second_at_250_C": 13.3, "log10_rate_constant_per_second": {"r²SCAN+rVV10": [12.0, 12.3, 12.4, 12.6], "rev-vdW-DF2": [11.9, 12.2, 12.4, 12.5], "optB88-vdW": [11.9, 12.2, 12.4, 12.5], "spread": [0.1, 0.1, 0.0, 0.1]}}, "log10_rate_per_site_per_second_if_it_were_the_only_reaction": {"r²SCAN+rVV10": [4.2, 4.2, 4.1, 4.0], "rev-vdW-DF2": [4.2, 4.2, 4.1, 3.2], "optB88-vdW": [4.2, 4.2, 4.1, 3.2], "spread": [0.0, 0.0, 0.0, 0.8]}}, {"equation": "RuCpEt(CO)₂ → Ru(C₅H₅)(CO)₂* + Et*", "vibrations": "calculated and estimated", "over_its_transition_state_from_the_bound_molecule": {"log10_prefactor_per_second_at_250_C": 13.3, "log10_rate_constant_per_second": {"r²SCAN+rVV10": [4.4, 6.1, 7.3, 8.1], "rev-vdW-DF2": [6.9, 8.1, 8.9, 9.5], "optB88-vdW": [6.8, 8.0, 8.9, 9.5], "spread": [2.5, 2.0, 1.6, 1.4]}}, "log10_rate_per_site_per_second_if_it_were_the_only_reaction": {"r²SCAN+rVV10": [4.0, 4.2, 4.1, 4.1], "rev-vdW-DF2": [4.2, 4.2, 4.1, 4.0], "optB88-vdW": [4.2, 4.2, 4.1, 4.0], "spread": [0.2, 0.0, 0.0, 0.1]}}]}, "run_times": ["placing of the adsorbate's starts, by geometry alone: 5 s on 4 vCPUs (Intel Xeon).", "relaxations with a learned potential, and not DFT, 2 runs (86 atoms): 4 to 41 s each on one shared H100.", "anneals by molecular dynamics, and relaxations with a learned potential, and not DFT, 4 runs (86 atoms): 47 to 64 s each on one shared H100.", "search for poses with the learned potential PET-MAD-S 1.6.0 and D3 (86 atoms): 878 s on 16 vCPUs (AMD EPYC).", "search for poses with the learned potential PET-OMat-S 1.0.0 and D3 (86 atoms): 617 s on 16 vCPUs (AMD EPYC).", "r²SCAN+rVV10 relaxation in our DFT code, with the learned potential PET-OMat choosing the steps (64 atoms): 380 s on 16 vCPUs (AMD EPYC).", "r²SCAN+rVV10 single point in our DFT code, with a search for lower electronic states, 15 runs (64 to 86 atoms): 351 to 1,805 s each on 16 vCPUs (AMD EPYC, Intel Xeon).", "r²SCAN+rVV10 relaxation of a molecule in our DFT code, with the learned potential PET-MAD choosing the steps (22 atoms): 73 s on 8 vCPUs (AMD EPYC).", "r²SCAN+rVV10 single point of a molecule in our DFT code, with a search for lower electronic states (22 atoms): 77 s on 8 vCPUs (AMD EPYC).", "r²SCAN+rVV10 relaxation in our DFT code, with the learned potential PET-MAD choosing the steps, 9 runs (86 atoms): 660 to 1,695 s each on 16 vCPUs (AMD EPYC).", "search for the step's paths with the learned potential PET-MAD and D3(BJ), 3 runs (86 atoms): 2,596 to 3,402 s each on 32 vCPUs (AMD EPYC, Intel Xeon).", "r²SCAN+rVV10 search for saddles and their ends in our DFT code, with the learned potential PET-MAD choosing the steps, 3 runs (86 atoms): 9,518 to 54,921 s each on 32 vCPUs (AMD EPYC, Intel Xeon).", "rev-vdW-DF2 single point of a molecule in our DFT code, with a search for lower electronic states (22 atoms): 69 s on 8 vCPUs (AMD EPYC).", "optB88-vdW single point of a molecule in our DFT code, with a search for lower electronic states (22 atoms): 156 s on 8 vCPUs (Intel Xeon).", "RPBE single point of a molecule in our DFT code, with a search for lower electronic states (22 atoms): 42 s on 8 vCPUs (AMD EPYC).", "rev-vdW-DF2 single point in our DFT code, with a search for lower electronic states, 3 runs (64 to 86 atoms): 185 to 317 s each on 16 vCPUs (AMD EPYC).", "optB88-vdW single point in our DFT code, with a search for lower electronic states, 3 runs (64 to 86 atoms): 155 to 1,038 s each on 16 vCPUs (AMD EPYC, Intel Xeon).", "RPBE single point in our DFT code, with a search for lower electronic states, 3 runs (64 to 86 atoms): 143 to 592 s each on 16 vCPUs (AMD EPYC, Intel Xeon).", "rev-vdW-DF2 single points on 3 structures in our DFT code, with a search for lower electronic states, 2 runs (86 atoms): 952 to 2,075 s each on 16 vCPUs (Intel Xeon).", "optB88-vdW single points on 3 structures in our DFT code, with a search for lower electronic states, 2 runs (86 atoms): 641 to 1,456 s each on 16 vCPUs (AMD EPYC, Intel Xeon).", "RPBE single points on 3 structures in our DFT code, with a search for lower electronic states, 2 runs (86 atoms): 675 to 1,871 s each on 16 vCPUs (AMD EPYC, Intel Xeon).", "rev-vdW-DF2 single points on 4 structures in our DFT code, with a search for lower electronic states (86 atoms): 851 s on 16 vCPUs (AMD EPYC).", "optB88-vdW single points on 4 structures in our DFT code, with a search for lower electronic states (86 atoms): 3,350 s on 16 vCPUs (Intel Xeon).", "RPBE single points on 4 structures in our DFT code, with a search for lower electronic states (86 atoms): 3,033 s on 16 vCPUs (Intel Xeon).", "r²SCAN+rVV10 force constants by finite differences in our DFT code, 22 runs (64 to 86 atoms): 1,342 to 8,326 s each on 16 vCPUs (AMD EPYC, Intel Xeon).", "r²SCAN+rVV10 force constants by finite differences in our DFT code (22 atoms): 1,392 s on 8 vCPUs (Intel Xeon)."]}